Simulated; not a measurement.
{"formula": "SnGe(PO4)2", "space_group": "C2/m", "property": "electric field gradients and quadrupole couplings", "method": {"name": "r²SCAN", "program": "dft", "known_error": "In our tests on 74 crystals, 83 quadrupole couplings of various elements lay typically 10% from the measured ones, and within 25% four times in five, though small ones can be far off."}, "notes": ["The gradients are for atoms at rest. Vzz is the tensor's principal value of largest size. A coupling is the size of eQVzz/h, for the isotope's tabulated quadrupole moment Q (Stone, IAEA, INDC(NDS)-0833, 2021). A site's number counts its element's sites in the structure's order.", "Spin–orbit coupling is left out, which can move the gradients at and beside Sn. In our tests it moved some heavy elements' by next to nothing, and Bi's in Bi₂Se₃ by over half.", "The remaining notes are on the crystal's structure and ground state.", "The gap in r²SCAN is typically 20 to 30% too narrow, by our tests."], "values": {"sites": {"Sn": {"Vzz_1e21_V_per_m2": -8.18, "asymmetry": 0.41}, "Ge": {"Vzz_1e21_V_per_m2": -4.1, "asymmetry": 0.37, "isotope": "73Ge", "quadrupole_coupling_size_MHz": 19.4, "highest_NQR_line_MHz": 3.21}, "P": {"Vzz_1e21_V_per_m2": -2.99, "asymmetry": 0.02}, "O1": {"Vzz_1e21_V_per_m2": 13.1, "asymmetry": 0.43, "Vzz_axis": "at 17° to its shortest bond (to P)", "isotope": "17O", "quadrupole_coupling_size_MHz": 8.08, "highest_NQR_line_MHz": 2.34}, "O2": {"Vzz_1e21_V_per_m2": 7.92, "asymmetry": 0.31, "Vzz_axis": "towards a neighbouring P", "isotope": "17O", "quadrupole_coupling_size_MHz": 4.9, "highest_NQR_line_MHz": 1.44}, "O3": {"Vzz_1e21_V_per_m2": 11.1, "asymmetry": 0.58, "Vzz_axis": "at 18° to its shortest bond (to P)", "isotope": "17O", "quadrupole_coupling_size_MHz": 6.85, "highest_NQR_line_MHz": 1.94}}}, "structure": {"cell": {"a": 7.846, "b": 5.111, "c": 7.329, "beta": 93.12}, "sites": [["Sn", "2a", 0, 0, 0], ["Ge", "2c", 0, 0, 0.5], ["P", "4i", 0.3641, 0, 0.707], ["O", "4i", 0.231, 0, 0.5475], ["O", "4i", 0.301, 0, 0.8976], ["O", "8j", 0.0214, 0.2528, 0.3136]], "relaxed_in": "r²SCAN", "starting_structure": "a calculated one from the Open Quantum Materials Database"}, "ground_state": {"method": "r²SCAN", "program": "dft", "energy_above_hull_meV_per_atom": 37, "magnetic_order": "none"}, "notes_on_the_results": {"notes": ["By Löwdin's projections, O1's p orbital along the axis of Vzz holds 1.50 electrons, and the two across it 1.81 each on average; O2's p orbital along the axis of Vzz holds 1.55 electrons, and the two across it 1.76 each on average; O3's p orbital along the axis of Vzz holds 1.51 electrons, and the two across it 1.79 each on average. These counts move charge from anions to cations, so they compare only between sites with like neighbours, and to about 0.03 electron. In our tests such counts followed large changes of a gradient, but not always those of about 10%."]}, "run_times": {"this_property": ["r²SCAN single point with electric field gradients (12 atoms, 288 k-points): 14 s on 4 vCPUs (AMD EPYC).", "r²SCAN single point (12 atoms, 288 k-points): 24 s on 4 vCPUs (AMD EPYC).", "Together these used 2.5 vCPU-minutes."]}}